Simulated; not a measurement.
{"formula": "YSc2InO", "space_group": "P4/mmm", "property": "optical response and colour of a metal", "method": {"name": "r²SCAN", "program": "dft", "known_error": "In our tests on 21 metals, its reflectance near 633 nm missed the measured one by 4 percentage points in the median, but by 19 to 28 in copper, TiN and AuAl₂, and in an earlier test by 38 in VN."}, "notes": ["The spectrum is that of independent particles, without local fields or spin–orbit coupling. The free electrons' damping isn't calculated, but taken as 0.1 eV. The transitions between bands are smeared by 0.1 eV, and their lifetimes, which would smooth peaks and dips, are left out.", "A reflectance is a flat surface's at normal incidence, and the colour is that of its mirror reflection in daylight. They and ε are means over polarisations. The film is free-standing and has that mean ε, and the sunlight is AM1.5G. The sphere is far smaller than the wavelength, and a value for a range is a mean over photon energy. The dip is the lowest clear local minimum from 390 to 750 nm, and its place is only rough.", "The lowest plasmon is taken as the first energy at which ε₁ rises through zero with an ε₂ under 2, or under 5 if that zero is sharp. The strongest peak of energy loss can lie far higher. Over 8 eV ε₁ often grazes zero, so the plasmon can be many eV wide, and another zero could have counted. Its energy hasn't been tested against measurement."], "structure": {"cell": {"a": 4.484, "c": 4.714}, "sites": [["Y", "1a", 0, 0, 0], ["Sc", "2e", 0, 0.5, 0.5], ["In", "1c", 0.5, 0.5, 0], ["O", "1b", 0, 0, 0.5]], "relaxed_in": "r²SCAN", "starting_structure": "a calculated one from the Alexandria database"}, "values": {"unscreened_plasma_energy_of_free_electrons_eV": 3.62, "least_unscreened_plasma_energy_over_polarisations_eV": 3.57, "polarisation_of_plasmon_and_onset": "none, as they are those of the mean ε", "lowest_plasmon_eV": 8.88, "interband_onset_eV": null, "reflectance_percent": {"450 nm": 52, "550 nm": 52, "633 nm": 57, "650 nm": 58}, "permittivity_at_633_nm": {"ε1": -3.0, "ε2": 22}, "dip_in_reflectance": {"wavelength_nm": 580, "reflectance_percent": 51}, "interband_ε2": {"0.5 eV": 2.3, "0.75 eV": 16, "1 eV": 16, "1.25 eV": 18, "1.5 eV": 24, "2 eV": 19, "3 eV": 10, "5 eV": 6.7}, "plasmonic_quality_−ε1/ε2_at_633_nm": 0.14, "colour_CIELAB": {"L*": 78, "a*": 1, "b*": 0, "C*": 1}, "sunlight_absorbed_by_an_opaque_piece_percent": 49, "daylight_through_a_10_nm_film_percent": 25, "width_of_hyperbolic_range_eV": 0.0, "absorption_of_a_small_sphere_in_water_um2_per_um3": {"400 to 700 nm": 18, "700 to 1350 nm": 4.8}, "mean_interband_ε2_from_800_to_2500_nm": 16}, "ground_state": {"method": "r²SCAN", "program": "dft", "energy_above_hull_meV_per_atom": 35, "magnetic_order": "none"}, "notes_on_the_results": {"notes": ["The free electrons' plasma energy is 3.62 eV (3.6 across c and 3.7 along c). The mean ε₁ first rises through zero at 0.63 eV, but with an ε₂ of 15 that is too damped to count as a plasmon. The lowest zero that is sharp, or has little loss, is the plasmon at 8.88 eV.", "Up to 8 eV, the mean ε₂ of the transitions between bands has local peaks of 26 at 1.8 eV and 7.3 at 5.5 eV. It is already over 1 at 0.3 eV, the lowest energy that is looked at, so no onset is given. A clear window, in which it stays under 1 just above the plasmon, is looked for only where the plasmon lies under 5 eV.", "At 633 nm, depending on the polarisation, it reflects 54% across c and 63% along c, a contrast of 9 points.", "Between 0.5 and 5 eV, a small sphere of it in water absorbs with its most prominent peak at 4.40 eV, where its cross-section for each volume is 65 μm² per μm³ and ε is −0.83 + 5.2i for the polarisation that absorbs most. The sphere's plasmon needs ε₁ near −3.5 and a small ε₂.", "From 4.49 eV to 5.52 eV, ε₁ is negative for one polarisation and positive for another, and that is the widest of several such stretches. But to count as hyperbolic it has to be larger in size than ε₂ in both, and no such range is 0.05 eV wide. Within that stretch it comes nearest at 5.06 eV, where ε is 2.1 + 6.7i across c and −2.5 + 7.6i along c."]}, "run_times": {"this_property": ["r²SCAN single point with independent-particle optics (5 atoms, 588 k-points, 294-point k-mesh for the optics, 71 bands, k·p interpolation between the k-points): 32 s on 4 vCPUs (AMD EPYC)."]}}